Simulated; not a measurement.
{"formula": "Ba5PdAg", "space_group": "P2_1/m", "property": "magnetic ground state among collinear orders", "method": {"name": "r²SCAN", "program": "dft", "known_error": "On metals with no moment on V to Ni or in an f shell in our tests, it told rightly whether a magnet has a net moment or is an antiferromagnet in 4 of 7, gave moments to 7 of 18 that have no magnetic order, and made weak magnets' moments several times too large. Its competing phases and elements may have used any of our builds. Put on one zero, their energies agreed within 0.13 meV per atom in nine of ten, but about one magnetic run in fifty ended in another state."}, "notes": ["The moments are spins alone, and a site's is that within a sphere whose radius is about 0.4 of its atom's shortest bond.", "A label such as Ba1 counts that element's sites, in the structure's order.", "r²SCAN can give a metal moments that are too large, or that the real one lacks, and can choose the wrong order."], "caution": "Some of these results are doubtful; see the notes after them.", "values": {"magnetic_order": "antiferromagnetic", "kind_of_order_is_decided_in_this_method": true, "net_moment_μB_per_formula_unit": 0.0, "site_moments_μB": {"Ba1": [0.04, -0.04], "Ba5": [0.06, -0.06]}, "list_of_orders": [{"order": "the ground state's order", "energy_meV_per_magnetic_atom": -8.9}, {"order": "parallel spins", "energy_meV_per_magnetic_atom": -4.6}, {"order": "no moments", "energy_meV_per_magnetic_atom": 26}]}, "structure": {"cell": {"a": 10.503, "b": 4.772, "c": 13.532, "beta": 89.43}, "sites": [["Ba", "2e", 0.0213, 0.25, 0.1463], ["Ba", "2e", 0.3241, 0.25, 0.7789], ["Ba", "2e", 0.3516, 0.25, 0.3535], ["Ba", "2e", 0.6543, 0.25, 0.9437], ["Ba", "2e", 0.875, 0.25, 0.4332], ["Pd", "2e", 0.5034, 0.25, 0.1514], ["Ag", "2e", 0.9175, 0.25, 0.681]], "relaxed_in": "r²SCAN", "starting_structure": "a calculated one from the Alexandria database"}, "ground_state": {"method": "r²SCAN", "program": "dft", "energy_above_hull_meV_per_atom": 36}, "notes_on_the_results": {"notes": ["By their coarse meshes of k-points, the list's energies can be several meV off.", "The crystal's relaxation moved far from the starting structure.", "Spins are parallel out to 8.26 Å, and opposed in all of the Ba5–Ba5 pairs at 8.41 Å and in none of the Ba1–Ba5 pairs at 9.22 Å. The spins form (100) layers 1.3 to 7.9 Å apart, three up and three down.", "This is the lowest state found from seven collinear starts. The list's distances and energies, per magnetic atom, are from rougher runs with fewer k-points, on the structure to which parallel spins first relaxed. With the two compared states relaxed and with the full k-points, this state lies 4.1 meV per magnetic atom below parallel spins. Most of the moment lies outside the spheres of the atoms that count as magnetic, so these energies aren't couplings between those atoms' spins. The atoms that count as magnetic here are 2/5 of the Ba.", "Parallel spins gain 7.5 meV per magnetic atom by a distortion that changes the crystal's symmetry, to which an opposed start led. No other order was obtained there."]}}